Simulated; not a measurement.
{"series": "Capture at the (+1/0) level of Y_Zr in Hf₀.₅Zr₀.₅O₂ in hafnia's polar orthorhombic form, with Hf and Zr in alternate (001) planes, alone and with a neighbouring defect", "what_changes": "the neighbour", "about": "These values are gathered from the members' own records, and the series may have further members that aren't given here. A pair of members is compared in the methods that have both. The methods disagree on it if two put it in opposite orders, each by more than any stated margin, and it's otherwise too close to tell if one is within that margin. Signs are counted likewise. A percentage is null where the mean size is within the margin. Agreement between methods doesn't show that they're right.", "quantities": [{"quantity": "the level above the valence band, in eV", "methods_and_checks": ["DFT, in supercells of 120 to 224 sites, with the screened hybrid HSE06, r²SCAN with 1/ε∞ of exact exchange (DD-r²SCAN), the middle-range hybrid HISS and plain r²SCAN. Each has its own band edges and its own curves, along the line between the two charges' minima. A small v is a vacancy. HSE06's levels passed their lab check, missing 55 measured ones, mostly in Si, Ge and GaN, by 0.13 eV on average (10% of the gap), while HISS's and r²SCAN's failed it. HSE06's differences within a host missed by 0.14 eV, nearly their own mean size, its only three in oxides were about 0.4 eV too shallow, and no gate oxide or silicon nitride was checked."], "members": [{"member": "Y_Zr", "note": "Its own record has further notes. It's outside the gap in r²SCAN. The search for starts, in HSE06 or r²SCAN, met a state well under its own lowest Y_Zr(+1), at this charge or another, in which the host had rearranged further or another defect had formed. That state wasn't taken as a start. The search for starts, in HSE06 or r²SCAN, met a state well under its own lowest Y_Zr(0), at this charge or another, in which the host had rearranged further or another defect had formed. That state wasn't taken as a start.", "HSE06": 0.44, "HISS": 0.94, "r²SCAN": -0.14}, {"member": "Y_Zr–v_O", "HSE06": 3.89, "DD-r²SCAN": 4.21, "HISS": 4.52, "r²SCAN": 3.06}, {"member": "Y_Zr–H_i", "note": "Its own record has further notes. It's outside the gap in r²SCAN. The search for starts, in HSE06 or r²SCAN, met a state well under its own lowest Y_Zr–H_i(+1), at this charge or another, in which the host had rearranged further or another defect had formed. That state wasn't taken as a start.", "HSE06": 0.51, "HISS": 0.98, "r²SCAN": -0.07}, {"member": "N_O–Y_Zr", "HSE06": 2.01, "DD-r²SCAN": 2.39, "HISS": 2.61, "r²SCAN": 1.22}, {"member": "F_O–Y_Zr", "note": "Its own record has further notes. It's outside the gap in r²SCAN.", "HSE06": 0.49, "r²SCAN": -0.08}, {"member": "Mg_Hf–Y_Zr", "note": "Its own record has further notes. It's outside the gap in r²SCAN. The search for starts, in HSE06 or r²SCAN, met a state well under its own lowest Mg_Hf–Y_Zr(+1), at this charge or another, in which the host had rearranged further or another defect had formed. That state wasn't taken as a start. The search for starts, in HSE06 or r²SCAN, met a state well under its own lowest Mg_Hf–Y_Zr(0), at this charge or another, in which the host had rearranged further or another defect had formed. That state wasn't taken as a start.", "HSE06": 0.7, "HISS": 1.11, "r²SCAN": -0.07}, {"member": "Al_Zr–Y_Zr", "note": "Its own record has further notes. It's outside the gap in r²SCAN. The search for starts, in HSE06 or r²SCAN, met a state well under its own lowest Al_Zr–Y_Zr(+1), at this charge or another, in which the host had rearranged further or another defect had formed. That state wasn't taken as a start.", "HSE06": 0.53, "DD-r²SCAN": 0.94, "HISS": 1.05, "r²SCAN": -0.06}, {"member": "Ti_Hf–Y_Zr", "note": "Its own record has further notes. It's outside the gap in r²SCAN. The search for starts, in HSE06 or r²SCAN, met a state well under its own lowest Ti_Hf–Y_Zr(+1), at this charge or another, in which the host had rearranged further or another defect had formed. That state wasn't taken as a start. The search for starts, in HSE06 or r²SCAN, met a state well under its own lowest Ti_Hf–Y_Zr(0), at this charge or another, in which the host had rearranged further or another defect had formed. That state wasn't taken as a start.", "HSE06": 0.64, "HISS": 1.26, "r²SCAN": -0.05}, {"member": "Ga_Hf–Y_Zr", "note": "Its own record has further notes. It's outside the gap in r²SCAN. The search for starts, in HSE06 or r²SCAN, met a state well under its own lowest Ga_Hf–Y_Zr(+1), at this charge or another, in which the host had rearranged further or another defect had formed. That state wasn't taken as a start.", "HISS": 0.98, "r²SCAN": -0.08}, {"member": "Sr_Hf–Y_Zr", "note": "Its own record has further notes.", "HSE06": 0.68, "DD-r²SCAN": 1.04, "r²SCAN": 0.09}, {"member": "Y_Zr–Y_Zr", "note": "Its own record has further notes.", "HSE06": 0.6, "DD-r²SCAN": 0.98, "HISS": 1.09, "r²SCAN": 0.02}, {"member": "La_Hf–Y_Zr", "note": "Its own record has further notes. The search for starts, in HSE06 or r²SCAN, met a state well under its own lowest La_Hf–Y_Zr(+1), at this charge or another, in which the host had rearranged further or another defect had formed. That state wasn't taken as a start.", "HSE06": 0.58, "DD-r²SCAN": 0.97, "HISS": 1.04, "r²SCAN": 0.01}, {"member": "Ta_Hf–Y_Zr", "note": "Its own record has further notes. It's outside the gap in r²SCAN. The search for starts, in HSE06 or r²SCAN, met a state well under its own lowest Ta_Hf–Y_Zr(+1), at this charge or another, in which the host had rearranged further or another defect had formed. That state wasn't taken as a start.", "HSE06": 0.49, "r²SCAN": -0.08}, {"member": "W_Hf–Y_Zr", "HSE06": 3.2, "DD-r²SCAN": 3.47, "HISS": 3.55, "r²SCAN": 2.57}]}, {"quantity": "the mean of the two charges' relaxation energies, in eV", "methods_and_checks": ["DFT, in supercells of 120 to 224 sites, with the screened hybrid HSE06, r²SCAN with 1/ε∞ of exact exchange (DD-r²SCAN), the middle-range hybrid HISS and plain r²SCAN. Each has its own band edges and its own curves, along the line between the two charges' minima. A small v is a vacancy. These missed their lab check: 20 in HSE06, mostly in GaN, were too large by 0.17 eV on average (53% of their mean), as an offset and not a factor, though changes within a host were good to 28%."], "members": [{"member": "Y_Zr", "note": "Its own record has further notes. HSE06's, DD-r²SCAN's and r²SCAN's rest on an extended curve.", "HSE06": 1.09, "HISS": 1.34, "r²SCAN": 0.69}, {"member": "Y_Zr–v_O", "HSE06": 1.17, "HISS": 1.26, "r²SCAN": 1.1}, {"member": "Y_Zr–H_i", "note": "Its own record has further notes. HSE06's, DD-r²SCAN's and r²SCAN's rest on an extended curve.", "HSE06": 1.19, "DD-r²SCAN": 1.25, "HISS": 1.37}, {"member": "N_O–Y_Zr", "DD-r²SCAN": 1.35, "HISS": 1.41}, {"member": "F_O–Y_Zr", "note": "Its own record has further notes. HSE06's, DD-r²SCAN's, HISS's and r²SCAN's rest on an extended curve.", "HSE06": 1.17, "DD-r²SCAN": 1.24, "HISS": 1.38}, {"member": "Mg_Hf–Y_Zr", "note": "Its own record has further notes. HSE06's, DD-r²SCAN's, HISS's and r²SCAN's rest on an extended curve.", "HSE06": 1.56, "HISS": 1.75}, {"member": "Al_Zr–Y_Zr", "note": "Its own record has further notes. HSE06's, DD-r²SCAN's and r²SCAN's rest on an extended curve.", "HSE06": 1.13, "DD-r²SCAN": 1.24, "HISS": 1.38}, {"member": "Ti_Hf–Y_Zr", "note": "Its own record has further notes. HSE06's, DD-r²SCAN's and r²SCAN's rest on an extended curve.", "HSE06": 1.23, "DD-r²SCAN": 1.31, "HISS": 1.43}, {"member": "Ga_Hf–Y_Zr", "note": "Its own record has further notes. HSE06's, DD-r²SCAN's and r²SCAN's rest on an extended curve.", "HSE06": 1.19, "DD-r²SCAN": 1.24, "HISS": 1.36}, {"member": "Sr_Hf–Y_Zr", "note": "Its own record has further notes. HSE06's, DD-r²SCAN's, HISS's and r²SCAN's rest on an extended curve.", "HSE06": 1.41, "DD-r²SCAN": 1.39, "HISS": 1.46}, {"member": "Y_Zr–Y_Zr", "note": "Its own record has further notes. HSE06's and r²SCAN's rest on an extended curve.", "HISS": 1.35}, {"member": "La_Hf–Y_Zr", "note": "Its own record has further notes. HSE06's, DD-r²SCAN's and r²SCAN's rest on an extended curve.", "HSE06": 1.22, "DD-r²SCAN": 1.27, "HISS": 1.38}, {"member": "Ta_Hf–Y_Zr", "note": "Its own record has further notes. HSE06's, DD-r²SCAN's, HISS's and r²SCAN's rest on an extended curve.", "HSE06": 1.15, "DD-r²SCAN": 1.23, "HISS": 1.37}, {"member": "W_Hf–Y_Zr", "HSE06": 1.01, "DD-r²SCAN": 1.04, "HISS": 1.1}]}, {"quantity": "the classical barrier to capturing an electron, in eV, where the level is in the gap and the curves give one under 2.5", "methods_and_checks": ["DFT, in supercells of 120 to 224 sites, with the screened hybrid HSE06, r²SCAN with 1/ε∞ of exact exchange (DD-r²SCAN), the middle-range hybrid HISS and plain r²SCAN. Each has its own band edges and its own curves, along the line between the two charges' minima. A small v is a vacancy. These missed their lab check: half of 16 in HSE06 were 0.12 to 2.3 eV where the measured activation energy is under 0.09, so a high one doesn't show that the real capture is slow."], "members": [{"member": "Y_Zr", "note": "Its own record has further notes. HSE06's is over 2.5."}, {"member": "Y_Zr–v_O", "note": "HSE06's and r²SCAN's rest on an extended curve.", "HSE06": 0.07, "r²SCAN": 0.02}, {"member": "Y_Zr–H_i", "note": "Its own record has further notes."}, {"member": "N_O–Y_Zr"}, {"member": "F_O–Y_Zr", "note": "Its own record has further notes."}, {"member": "Mg_Hf–Y_Zr", "note": "Its own record has further notes. HSE06's is 1.2 to over 2.5, by where the extension begins. DD-r²SCAN's and HISS's rest on an extended curve. In HSE06 the range of the electron's barrier includes an extension from a point at which two orbitals seem to mix, which tends to be too high."}, {"member": "Al_Zr–Y_Zr", "note": "Its own record has further notes. HSE06's is over 2.5."}, {"member": "Ti_Hf–Y_Zr", "note": "Its own record has further notes. HSE06's is over 2.5."}, {"member": "Ga_Hf–Y_Zr", "note": "Its own record has further notes."}, {"member": "Sr_Hf–Y_Zr", "note": "Its own record has further notes. HSE06's, DD-r²SCAN's and HISS's rest on an extended curve."}, {"member": "Y_Zr–Y_Zr", "note": "Its own record has further notes. r²SCAN's rests on an extended curve."}, {"member": "La_Hf–Y_Zr", "note": "Its own record has further notes. HSE06's rests on an extended curve."}, {"member": "Ta_Hf–Y_Zr", "note": "Its own record has further notes."}, {"member": "W_Hf–Y_Zr", "note": "HSE06's, DD-r²SCAN's, HISS's and r²SCAN's rest on an extended curve."}]}, {"quantity": "the classical barrier to capturing a hole, in eV, where the level is in the gap and the curves give one under 2.5", "methods_and_checks": ["DFT, in supercells of 120 to 224 sites, with the screened hybrid HSE06, r²SCAN with 1/ε∞ of exact exchange (DD-r²SCAN), the middle-range hybrid HISS and plain r²SCAN. Each has its own band edges and its own curves, along the line between the two charges' minima. A small v is a vacancy. These missed their lab check: half of 16 in HSE06 were 0.12 to 2.3 eV where the measured activation energy is under 0.09, so a high one doesn't show that the real capture is slow."], "members": [{"member": "Y_Zr", "note": "Its own record has further notes. DD-r²SCAN's rests on an extended curve.", "HSE06": 0.09, "DD-r²SCAN": 0.02, "HISS": 0.03}, {"member": "Y_Zr–v_O"}, {"member": "Y_Zr–H_i", "note": "Its own record has further notes. HSE06's, DD-r²SCAN's and HISS's rest on an extended curve.", "HSE06": 0.08, "DD-r²SCAN": 0.02, "HISS": 0.03}, {"member": "N_O–Y_Zr", "note": "DD-r²SCAN's rests on an extended curve.", "r²SCAN": 0.0}, {"member": "F_O–Y_Zr", "note": "Its own record has further notes. HSE06's, DD-r²SCAN's and HISS's rest on an extended curve.", "HSE06": 0.08, "DD-r²SCAN": 0.02, "HISS": 0.03}, {"member": "Mg_Hf–Y_Zr", "note": "Its own record has further notes. HSE06's, DD-r²SCAN's and HISS's rest on an extended curve.", "DD-r²SCAN": 0.05, "HISS": 0.05}, {"member": "Al_Zr–Y_Zr", "note": "Its own record has further notes. HSE06's and DD-r²SCAN's rest on an extended curve.", "HSE06": 0.07, "DD-r²SCAN": 0.01, "HISS": 0.02}, {"member": "Ti_Hf–Y_Zr", "note": "Its own record has further notes. HSE06's and DD-r²SCAN's rest on an extended curve.", "HSE06": 0.07, "DD-r²SCAN": 0.01, "HISS": 0.01}, {"member": "Ga_Hf–Y_Zr", "note": "Its own record has further notes. HSE06's, DD-r²SCAN's and HISS's rest on an extended curve.", "HSE06": 0.07, "DD-r²SCAN": 0.02, "HISS": 0.02}, {"member": "Sr_Hf–Y_Zr", "note": "Its own record has further notes. HSE06's, DD-r²SCAN's, HISS's and r²SCAN's rest on an extended curve.", "HSE06": 0.07, "DD-r²SCAN": 0.01, "HISS": 0.02}, {"member": "Y_Zr–Y_Zr", "note": "Its own record has further notes. HSE06's, DD-r²SCAN's, HISS's and r²SCAN's rest on an extended curve.", "HSE06": 0.05, "DD-r²SCAN": 0.01, "HISS": 0.01}, {"member": "La_Hf–Y_Zr", "note": "Its own record has further notes. HSE06's, DD-r²SCAN's and r²SCAN's rest on an extended curve.", "HSE06": 0.06, "DD-r²SCAN": 0.01, "HISS": 0.02}, {"member": "Ta_Hf–Y_Zr", "note": "Its own record has further notes. HSE06's, DD-r²SCAN's and HISS's rest on an extended curve.", "HSE06": 0.08, "DD-r²SCAN": 0.02, "HISS": 0.03}, {"member": "W_Hf–Y_Zr"}]}]}